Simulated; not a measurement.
{"formula": "CoMnFeS4", "space_group": "P4_122", "property": "relaxed structure and formation energy", "method": {"name": "r²SCAN", "program": "dft", "known_error": "On magnetic metals in our tests, it missed measured formation enthalpies by 0.08 eV per atom and volumes by 2% on average. Its competing phases and elements may have used any of our builds. Put on one zero, their energies agreed within 0.13 meV per atom in nine of ten, but about one magnetic run in fifty ended in another state."}, "notes": ["A learned potential took the relaxation's first steps, and DFT finished it. No distortion of lower symmetry was looked for, except any that an order of spins or orbitals brings, so the crystal may be unstable against one.", "The hull is built from a list of measured and predicted phases of these elements, in the same method. Most of those were relaxed by a learned potential and then loosely by DFT, which in a few left the potential's cell as it was.", "In our tests the cohesive energies of 22 transition metals missed by 0.4 eV per atom on average, and a compound carries its elements' errors in proportion.", "The states at the Fermi level are averaged over about 0.1 eV.", "A label such as S1 counts that element's sites, in the structure's order.", "Our list of phases has no other structure of this formula, so none was compared.", "Without a U, r²SCAN can turn an insulating sulfide or selenide with moments into a metal, as r²SCAN did GaV₄S₈ in our tests, though most such metals had no gap in HSE06 either.", "r²SCAN can give a metal moments that are too large, or that the real one lacks, and can choose the wrong order."], "values": {"formation_energy_eV_per_atom": -0.651, "energy_above_hull_meV_per_atom": 60, "cohesive_energy_eV_per_atom": 4.14, "band_gap_eV": 0.0, "states_at_fermi_level_per_eV_per_atom": 0.55, "unenhanced_sommerfeld_coefficient_mJ_per_K2_per_mol_of_atoms": 1.29, "density_g_per_cm3": 4.14, "volume_Å3_per_atom": 17.08, "magnetic_order": "ferrimagnetic", "kind_of_order_is_decided_in_this_method": true, "net_moment_μB_per_formula_unit": 5.19, "dimensions_of_bonding": 3, "is_polar": false, "nearest_neighbours_Å": {"Co–S": 2.2, "Fe–S": 2.42, "Mn–S": 2.42}, "neighbours": {"Co": "4 S (2 at 2.20 and 2 at 2.21 Å) [CoS₄ tetrahedron]", "Mn": "6 S (4 at 2.42 and 2 at 2.43 Å) [MnS₆ octahedron]", "Fe": "6 S at 2.42 Å [FeS₆ octahedron]", "S1": "1 Co at 2.21 Å, 2 Mn at 2.42 and 2.43 Å and 1 Fe at 2.42 Å", "S2": "1 Co at 2.20 Å, 2 Fe at 2.42 Å and 1 Mn at 2.42 Å"}, "shortest_distances_of_other_pairs_Å": {"Fe–Fe": 3.46, "Mn–Fe": 3.48, "Mn–Mn": 3.51}, "lowest_mixture_of_other_formulas": [{"formula": "Mn2FeS4", "space_group": "Fd-3m", "share_of_atoms": 0.5, "formation_energy_eV_per_atom": -0.877, "structure_is_by_analogy": true}, {"formula": "Co3S4", "space_group": "Fd-3m", "share_of_atoms": 0.333, "formation_energy_eV_per_atom": -0.541, "structure_is_from": "the Materials Project"}, {"formula": "Fe4S5", "space_group": "P4/n", "share_of_atoms": 0.143, "formation_energy_eV_per_atom": -0.563, "structure_is_from": "Alexandria"}, {"formula": "FeS2", "space_group": "Pnnm", "share_of_atoms": 0.024, "formation_energy_eV_per_atom": -0.518, "structure_is_from": "the Materials Project"}], "energy_above_that_mixture_meV_per_atom": 60}, "structure": {"cell": {"a": 6.972, "c": 9.841}, "sites": [["Co", "4c", 0.2477, 0.2477, 0.375], ["Mn", "4a", 0, 0.2536, 0], ["Fe", "4b", 0.5, 0.2539, 0], ["S", "8d", 0.0121, 0.25, 0.7537], ["S", "8d", 0.2503, 0.4948, 0.9962]], "relaxed_in": "r²SCAN", "before_relaxation": {"source": "a calculated one from the Open Quantum Materials Database", "space_group": "P4_122", "cell": {"a": 6.673, "c": 9.429}, "sites": [["Co", "4c", 0.25, 0.25, 0.375], ["Mn", "4a", 0, 0.2547, 0], ["Fe", "4b", 0.5, 0.2509, 0], ["S", "8d", 0.011, 0.2535, 0.7529], ["S", "8d", 0.2557, 0.4927, 0.9939]]}}, "notes_on_the_results": {"notes": ["Through its 4 S, Co shares corners with 6 Mn and 6 Fe. Through its 6 S, Mn shares edges with 2 Mn and 4 Fe, and corners with 6 Co. Through its 6 S, Fe shares edges with 4 Mn and 2 Fe, and corners with 6 Co.", "The formation energy is relative to ferromagnetic fcc Co (lower in r²SCAN than its usual form), antiferromagnetic δ-Mn (lower in r²SCAN than its usual form), ferromagnetic bcc Fe and orthorhombic S₈.", "The FeS₂ in the mixture lies 11 meV per atom below its usual form, which is in space group Pa-3 (COD 7700358)."]}, "run_times": {"relaxation_and_ground_state": ["The learned potential PET-OMat, first guess at the structure, which DFT may not use (28 atoms): 10 s on 4 vCPUs (AMD EPYC).", "r²SCAN single point (28 atoms, 36 k-points, spin-polarised): 48 s on 4 vCPUs (AMD EPYC).", "r²SCAN single point, 54 runs (spin-polarised): from 18 s to 79 s (both of those: 28 atoms, 64 k-points, light settings) on 16 vCPUs (AMD EPYC), summing to 34 min.", "r²SCAN relaxation, with its SCF unconverged (28 atoms, 96 k-points, spin-polarised): 5.0 min on 16 vCPUs (AMD EPYC).", "r²SCAN relaxation (28 atoms, 96 k-points, spin-polarised, 9 steps): 34 min on 16 vCPUs (AMD EPYC).", "r²SCAN single point with band energies (28 atoms, 245 k-points, bands at 78 k-points, spin-polarised): 1.8 min on 16 vCPUs (AMD EPYC).", "Together these used 20 vCPU-hours."]}}